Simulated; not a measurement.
{"formula": "ZrAl2", "space_group": "P6_3/mmc", "property": "relaxed structure and ground state", "method": {"name": "BEEF-vdW", "program": "VASP 6.6.1", "in_general": "The crystal is relaxed with density functional theory in VASP, a plane-wave PAW code, using BEEF-vdW, a nonlocal van der Waals functional that was trained on molecules, solids and surfaces, with spin. DFT starts from a learned potential's guess (PET-MAD or PET-OMat) where that lies near the starting structure, and from the starting structure too where the guess goes far. A few collinear magnetic orders are tried wherever a moment survives, and the relaxation keeps the starting symmetry unless such an order lowers it. All this is at 0 K, for perfectly ordered crystals, without zero-point energy, spin–orbit coupling or a Hubbard U. VASP gives the energies, forces and stresses, and our own optimiser moves the atoms and the cell, with the stress corrected for the finite cutoff."}, "values": {"volume_Å3_per_atom": 17.69, "density_g_per_cm3": 4.54, "formation_energy_eV_per_atom": -0.557, "band_gap_eV": 0.0, "magnetic_order": "none"}, "structure": {"cell": {"a": 5.291, "c": 8.758}, "sites": [["Zr", "4f", "1/3", "2/3", 0.0649], ["Al", "2a", 0, 0, 0], ["Al", "6h", 0.8292, 0.6584, 0.25]], "relaxed_in": "BEEF-vdW", "starting_structure": "a calculated one from the Materials Project", "before_relaxation": {"space_group": "P6_3/mmc", "cell": {"a": 5.276, "c": 8.739}, "sites": [["Zr", "4f", "1/3", "2/3", 0.0651], ["Al", "2a", 0, 0, 0], ["Al", "6h", 0.8293, 0.6586, 0.25]]}}, "notes_on_the_results": {"notes": ["Relaxed ZrAl₂: space group P6_3/mmc, 12 atoms in the primitive cell, 17.69 Å³ per atom, 4.54 g/cm³", "Neighbours: Zr has 12 Al (6 at 3.10, 3 at 3.11 and 3 at 3.13 Å) and 4 Zr (1 at 3.24 and 3 at 3.26 Å). Al1 has 6 Al at 2.69 Å and 6 Zr at 3.11 Å [icosahedron]. Al2 has 6 Al (2 at 2.58, 2 at 2.69 and 2 at 2.71 Å) and 6 Zr (4 at 3.10 and 2 at 3.13 Å) [icosahedron].", "Formation energy: −0.557 eV per atom, from hcp Zr (space group P6_3/mmc) and fcc Al (space group Fm-3m).", "Magnetism: no moments. No lower state came from starting with parallel spins.", "Band gap (BEEF-vdW): none, so it is a metal. The density of states at the Fermi level, averaged over about 0.1 eV, is 0.34 per eV per atom."]}, "run_times": {"this_calculation": ["VASP, BEEF-vdW single point, 4 runs (12 atoms): from 41 s (144 k-points, light settings) to 1.7 min (144 k-points, spin-polarised, light settings) on 16 vCPUs (AMD EPYC), summing to 4.7 min.", "The learned potential PET-OMat, finite-difference Hessian to precondition DFT's relaxation, 2 runs (12 atoms): 10 s each on 4 vCPUs (AMD EPYC).", "VASP, BEEF-vdW relaxation, 2 runs (12 atoms): 2.5 min (144 k-points, 4 steps) and 2.8 min (320 k-points, 3 steps) on 16 vCPUs (AMD EPYC).", "VASP, BEEF-vdW single point with band energies (12 atoms, 320 k-points, bands at 64 k-points): 1.7 min on 16 vCPUs (AMD EPYC).", "Together these used 3.1 vCPU-hours."]}}